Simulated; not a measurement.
{"formula": "Mg4Pt5Cu", "space_group": "P4/mmm", "property": "optical response and colour of a metal", "method": {"name": "r²SCAN", "program": "dft", "known_error": "In our tests on 21 metals, its reflectance near 633 nm missed the measured one by 4 percentage points in the median, but by 19 to 28 in copper, TiN and AuAl₂, and in an earlier test by 38 in VN."}, "notes": ["The spectrum is that of independent particles, without local fields or spin–orbit coupling. The free electrons' damping isn't calculated, but taken as 0.1 eV. The transitions between bands are smeared by 0.1 eV, and their lifetimes, which would smooth peaks and dips, are left out.", "A reflectance is a flat surface's at normal incidence, and the colour is that of its mirror reflection in daylight. They and ε are means over polarisations. The film is free-standing and has that mean ε, and the sunlight is AM1.5G. The sphere is far smaller than the wavelength, and a value for a range is a mean over photon energy.", "The lowest plasmon is taken as the first energy at which ε₁ rises through zero with an ε₂ under 2, or under 5 if that zero is sharp. The strongest peak of energy loss can lie far higher. Over 8 eV ε₁ often grazes zero, so the plasmon can be many eV wide, and another zero could have counted. Its energy hasn't been tested against measurement."], "values": {"unscreened_plasma_energy_of_free_electrons_eV": 6.71, "least_unscreened_plasma_energy_over_polarisations_eV": 6.54, "polarisation_of_plasmon_and_onset": "none, as they are those of the mean ε", "lowest_plasmon_eV": 15.52, "interband_onset_eV": null, "reflectance_percent": {"450 nm": 59, "550 nm": 60, "633 nm": 62, "650 nm": 62}, "permittivity_at_633_nm": {"ε1": -7.5, "ε2": 19}, "interband_ε2": {"0.5 eV": 16, "0.75 eV": 20, "1 eV": 22, "1.25 eV": 23, "1.5 eV": 22, "2 eV": 18, "3 eV": 10, "5 eV": 5.3}, "plasmonic_quality_−ε1/ε2_at_633_nm": 0.39, "colour_CIELAB": {"L*": 82, "a*": 1, "b*": 1, "C*": 2}, "sunlight_absorbed_by_an_opaque_piece_percent": 33, "daylight_through_a_10_nm_film_percent": 25, "width_of_hyperbolic_range_eV": 0.0, "absorption_of_a_small_sphere_in_water_um2_per_um3": {"400 to 700 nm": 18, "700 to 1350 nm": 5.1}, "mean_interband_ε2_from_800_to_2500_nm": 21}, "structure": {"cell": {"a": 2.953, "c": 17.234}, "sites": [["Mg", "2g", 0, 0, 0.1027], ["Mg", "2g", 0, 0, 0.3079], ["Pt", "1c", 0.5, 0.5, 0], ["Pt", "2h", 0.5, 0.5, 0.2047], ["Pt", "2h", 0.5, 0.5, 0.4086], ["Cu", "1b", 0, 0, 0.5]], "relaxed_in": "r²SCAN", "starting_structure": "a calculated one from the Alexandria database"}, "ground_state": {"method": "r²SCAN", "program": "dft", "energy_above_hull_meV_per_atom": 20, "magnetic_order": "none"}, "notes_on_the_results": {"notes": ["The free electrons' plasma energy is 6.71 eV (6.8 across c and 6.5 along c). The mean ε₁ first rises through zero at 7.62 eV, but with an ε₂ of 2.9 that is too damped to count as a plasmon. With such a loss a zero counts only if its width is under a fifth of its energy, and this one's width is 6.79 eV. The lowest zero that is sharp, or has little loss, is the plasmon at 15.52 eV.", "Up to 8 eV, the mean ε₂ of the transitions between bands has a local peak of 23 at 1.2 eV. It is already over 1 at 0.3 eV, the lowest energy that is looked at, so no onset is given. A clear window, in which it stays under 1 just above the plasmon, is looked for only where the plasmon lies under 5 eV.", "At 633 nm, depending on the polarisation, it reflects 61% across c and 65% along c, a contrast of 4 points.", "The absorption of a small sphere of it in water has no strong, clear peak between 0.5 and 5 eV, but rises to 81 μm² per μm³ by 5 eV. The sphere's plasmon needs ε₁ near −3.5 and a small ε₂.", "From 6.68 eV to 7.82 eV, ε₁ is negative for one polarisation and positive for another. But to count as hyperbolic it has to be larger in size than ε₂ in both, and no such range is 0.05 eV wide. Within that stretch it comes nearest at 7.48 eV, where ε is −0.35 + 3.0i across c and 0.37 + 3.2i along c."]}, "run_times": {"this_property": ["r²SCAN single point with independent-particle optics (10 atoms, 484 k-points, 242-point k-mesh for the optics, 149 bands, k·p interpolation between the k-points): 1.8 min on 4 vCPUs (AMD EPYC)."]}}